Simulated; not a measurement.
{"material": "TiNBr on SnS", "family": "stacked monolayers of unlike semiconductors", "design": {"first": "SnS", "second": "TiNBr"}, "what": "The band offsets of one monolayer on another. The barrier for an electron is the second sheet's conduction edge less the first's, and for a hole the first's valence edge less the second's. Where a sheet's two faces are of different elements, the one named last faces the other sheet. A polar sheet's free structure may be given either way up. No sheet's stability was tested. Structures are Cartesian, in Å.", "method": "Each free sheet is relaxed in r²SCAN+rVV10 within its structure type, after a rough relaxation in PBEsol. Its band edges against the vacuum are HSE06's, with r²SCAN's shift by spin–orbit coupling. A slightly strained common cell, relaxed in r²SCAN+rVV10, adds the dipole that joining makes. It stands for a twisted or incommensurate stack, on which the spacing and binding depend. The sheets' mixing of states and screening of each other are left out, as are excitons, and an alloy is one ordered cell. All is in VASP, without spin polarisation.", "check_against_measurements": {"summary": "No barrier for electrons was scored against a measurement in this family. Five between dichalcogenides of Mo, W or Pt were missed by 0.07 eV on average (Baranowski 2017, Li 2021, Catanzaro 2023, Zhao 2024, Zhang 2025). The one that was found for another sheet, from MoS₂ into BN, is converted from two measurements for holes that disagree (Xing 2020, Huberich 2026), and the calculation is 1.3 eV under their mean. The barrier for holes failed its check, mostly through doubtful measurements that it missed by up to 2.8 eV, as from WSe₂ into SnS₂ (Zribi 2019). It was 0.4 to 0.5 eV too small into BN from three dichalcogenides (Ulstrup 2019, Sushko 2020, Magorrian 2022), and 0.4 too large from MoSe₂ into PbI₂ (Xiao 2020). From WS₂ into GaS it is 0.97 eV, against 0.58 for stoichiometric GaS and 0.92 for a sulphur-poor film (Lu 2021). The least change below is a guess from those misses. No binding energy was checked.", "properties": {"barrier for electrons": {"bar": "unchecked", "least_change_taken_as_resolved": "0.6 eV"}}, "failed": {"barrier for holes": "an error in a change of 1.12 eV, against a bar of 0.35 and 1.07 for predicting no change, mostly through three doubtful measurements among nine"}}, "caution": "Some of these results are doubtful; see the notes after them.", "first": {"name": "SnS", "formula": "SnS", "structure_type": "puckered, like black phosphorus", "edges_against_the_facing_vacuum_eV": {"r2SCAN": {"valence": -4.925, "conduction": -3.03}, "HSE06": {"valence": -5.128, "conduction": -2.912}, "HSE06_with_spin_orbit_shift": {"valence": -5.123, "conduction": -2.997}}, "edges_in_this_cell's_zone": ["0.56 Å⁻¹ from Γ", "0.66 Å⁻¹ from Γ"], "gap_eV": 2.126, "least_direct_gap_eV": 2.324, "vacuum_rise_from_far_to_facing_side_eV": -0.0, "before_relaxing": {"symbols": ["Sn", "S", "Sn", "S"], "cell": [[4.026, 0.0, 0.0], [0.0, 4.4408, 0.0], [0.0, 0.0, 16.5864]], "positions": [[0.0, 0.177632, 9.5864], [2.013, 2.042768, 9.5864], [2.013, 2.398032, 7.0], [0.0, -0.177632, 7.0]]}, "relaxed": {"symbols": ["Sn", "S", "Sn", "S"], "cell": [[3.966142, 0.0, 0.0], [0.0, 4.347258, 0.0], [0.0, 0.0, 16.953471]], "positions": [[0.0, 0.215361, 9.953471], [1.983071, 1.958268, 9.53263], [1.983071, 2.38899, 7.0], [0.0, 4.131897, 7.420841]]}}, "second": {"name": "TiNBr", "formula": "TiNBr", "structure_type": "rectangular, like FeOCl", "edges_against_the_facing_vacuum_eV": {"r2SCAN": {"valence": -6.545, "conduction": -5.611}, "HSE06": {"valence": -6.939, "conduction": -5.342}, "HSE06_with_spin_orbit_shift": {"valence": -6.931, "conduction": -5.334}}, "edges_in_this_cell's_zone": ["Γ", "Γ"], "gap_eV": 1.597, "least_direct_gap_eV": 1.597, "vacuum_rise_from_far_to_facing_side_eV": -0.0, "before_relaxing": {"symbols": ["Ti", "Ti", "N", "Br", "N", "Br"], "cell": [[3.349, 0.0, 0.0], [0.0, 3.927, 0.0], [0.0, 0.0, 19.49912]], "positions": [[0.0, 0.0, 10.41612], [1.6745, 1.9635, 9.083], [0.0, 1.9635, 10.16616], [1.6745, 0.0, 12.49912], [1.6745, 0.0, 9.33296], [0.0, 1.9635, 7.0]]}, "relaxed": {"symbols": ["Ti", "Ti", "N", "Br", "N", "Br"], "cell": [[3.354744, 0.0, 0.0], [0.0, 3.920715, 0.0], [0.0, 0.0, 19.479949]], "positions": [[0.0, 0.0, 10.496397], [1.677372, 1.960358, 8.983553], [0.0, 1.960358, 10.085304], [1.677372, 0.0, 12.479949], [1.677372, 0.0, 9.394645], [0.0, 1.960358, 7.0]]}}, "alignment": "type II or III, which this method doesn't settle. In the free sheets the conduction edge of TiNBr is 0.21 eV below the valence edge of SnS, and with the dipole it is 0.51 eV above", "barriers_from_first_into_second_eV": {"electron": -1.615, "hole": 1.086}, "stack": {"principal_strains": [[0.0196, -0.0103], [0.0107, -0.0185]], "spacing_A": 3.395, "rigid_binding_meV_per_A2": 14.54, "rise_of_second_sheet_by_the_dipole_eV": 0.722, "before_relaxing": {"symbols": ["Sn", "S", "Sn", "S", "Sn", "S", "Sn", "S", "Sn", "S", "Sn", "S", "Sn", "S", "Sn", "S", "Sn", "S", "Sn", "S", "Sn", "S", "Sn", "S", "Ti", "Ti", "N", "Br", "N", "Br", "Ti", "Ti", "N", "Br", "N", "Br", "Ti", "Ti", "N", "Br", "N", "Br", "Ti", "Ti", "N", "Br", "N", "Br", "Ti", "Ti", "N", "Br", "N", "Br", "Ti", "Ti", "N", "Br", "N", "Br", "Ti", "Ti", "N", "Br", "N", "Br", "Ti", "Ti", "N", "Br", "N", "Br"], "cell": [[7.852081, 0.0, 0.0], [-0.069968, 13.293671, 0.0], [0.0, 0.0, 26.28542]], "positions": [[-0.001155, 0.219521, 9.953471], [1.952514, 1.996091, 9.53263], [1.950204, 2.435132, 7.0], [-0.022167, 4.211703, 7.420841], [-0.024478, 4.650744, 9.953471], [1.929192, 6.427315, 9.53263], [1.926881, 6.866356, 7.0], [-0.04549, 8.642927, 7.420841], [-0.047801, 9.081968, 9.953471], [1.905869, 10.858538, 9.53263], [1.903558, 11.29758, 7.0], [-0.068813, 13.07415, 7.420841], [3.924885, 0.219521, 9.953471], [5.878555, 1.996091, 9.53263], [5.876244, 2.435132, 7.0], [3.903873, 4.211703, 7.420841], [3.901563, 4.650744, 9.953471], [5.855232, 6.427315, 9.53263], [5.852922, 6.866356, 7.0], [3.880551, 8.642927, 7.420841], [3.87824, 9.081968, 9.953471], [5.83191, 10.858538, 9.53263], [5.829599, 11.29758, 7.0], [3.857228, 13.07415, 7.420841], [5.156329, 11.801962, 15.789023], [4.678693, 9.309398, 17.301867], [6.146585, 10.140253, 16.200116], [3.688437, 10.971107, 13.805471], [3.688437, 10.971107, 16.890775], [6.146585, 10.140253, 19.28542], [7.136841, 8.478544, 15.789023], [6.659205, 5.985981, 17.301867], [0.275016, 6.816835, 16.200116], [5.668949, 7.64769, 13.805471], [5.668949, 7.64769, 16.890775], [0.275016, 6.816835, 19.28542], [2.220544, 10.140253, 15.789023], [1.742909, 7.647689, 17.301867], [3.210801, 8.478544, 16.200116], [0.752652, 9.309399, 13.805471], [0.752652, 9.309399, 16.890775], [3.210801, 8.478544, 19.28542], [4.201057, 6.816835, 15.789023], [3.723421, 4.324272, 17.301867], [5.191313, 5.155126, 16.200116], [2.733164, 5.985981, 13.805471], [2.733164, 5.985981, 16.890775], [5.191313, 5.155126, 19.28542], [6.181569, 3.493418, 15.789023], [5.703933, 1.000854, 17.301867], [7.171825, 1.831708, 16.200116], [4.713677, 2.662563, 13.805471], [4.713677, 2.662563, 16.890775], [7.171825, 1.831708, 19.28542], [1.265272, 5.155127, 15.789023], [0.787636, 2.662563, 17.301867], [2.255529, 3.493417, 16.200116], [7.649461, 4.324272, 13.805471], [7.649461, 4.324272, 16.890775], [2.255529, 3.493417, 19.28542], [3.245785, 1.831709, 15.789023], [2.698181, 12.632816, 17.301867], [4.236041, 0.17, 16.200116], [1.777892, 1.000854, 13.805471], [1.777892, 1.000854, 16.890775], [4.236041, 0.17, 19.28542], [0.31, 0.17, 15.789023], [7.614478, 10.971107, 17.301867], [1.230288, 11.801961, 16.200116], [6.624221, 12.632816, 13.805471], [6.624221, 12.632816, 16.890775], [1.230288, 11.801961, 19.28542]]}, "relaxed": {"symbols": ["Sn", "S", "Sn", "S", "Sn", "S", "Sn", "S", "Sn", "S", "Sn", "S", "Sn", "S", "Sn", "S", "Sn", "S", "Sn", "S", "Sn", "S", "Sn", "S", "Ti", "Ti", "N", "Br", "N", "Br", "Ti", "Ti", "N", "Br", "N", "Br", "Ti", "Ti", "N", "Br", "N", "Br", "Ti", "Ti", "N", "Br", "N", "Br", "Ti", "Ti", "N", "Br", "N", "Br", "Ti", "Ti", "N", "Br", "N", "Br", "Ti", "Ti", "N", "Br", "N", "Br", "Ti", "Ti", "N", "Br", "N", "Br"], "cell": [[7.852081, 0.0, 0.0], [-0.069968, 13.293671, 0.0], [0.0, 0.0, 25.841861]], "positions": [[0.007897, 0.238029, 9.947465], [1.964627, 1.99984, 9.544641], [1.956528, 2.44018, 7.005517], [-0.016865, 4.196041, 7.338656], [-0.024123, 4.649733, 9.872708], [1.933119, 6.417733, 9.534495], [1.930239, 6.883084, 7.0], [-0.044566, 8.636101, 7.370736], [7.778994, 9.074667, 9.919195], [1.898853, 10.845562, 9.569619], [1.902653, 11.305349, 7.033224], [-0.063602, 13.057062, 7.40057], [3.927396, 0.24074, 9.985705], [5.888413, 1.995051, 9.553066], [5.86716, 2.442634, 7.010985], [3.90898, 4.19665, 7.401599], [3.898342, 4.659652, 9.947169], [5.860398, 6.413163, 9.536033], [5.840624, 6.88357, 7.000094], [3.883176, 8.632016, 7.427725], [3.862155, 9.0981, 9.978882], [5.826255, 10.856915, 9.566273], [5.818574, 11.311818, 7.029949], [3.857334, 13.057551, 7.435259], [5.157104, 11.802079, 15.329203], [4.68171, 9.309673, 16.859182], [6.148768, 10.139521, 15.758447], [3.684272, 10.981343, 13.330711], [3.690382, 10.971832, 16.422285], [6.146842, 10.140849, 18.8398], [7.137473, 8.478035, 15.32701], [6.660237, 5.986608, 16.860247], [0.275843, 6.817719, 15.761983], [5.679518, 7.644238, 13.325934], [5.669889, 7.647847, 16.416284], [0.27343, 6.819357, 18.841026], [2.223353, 10.141666, 15.33492], [1.743648, 7.649371, 16.861103], [3.212441, 8.478074, 15.760639], [0.771491, 9.315412, 13.346644], [0.754544, 9.309725, 16.423241], [3.214144, 8.475821, 18.840735], [4.201897, 6.818166, 15.325206], [3.722567, 4.325375, 16.860884], [5.190409, 5.155557, 15.761019], [2.721437, 6.002612, 13.332017], [2.735622, 5.987545, 16.421008], [5.193514, 5.152776, 18.839918], [6.178161, 3.490902, 15.339406], [5.702731, 0.997913, 16.86137], [7.171056, 1.829093, 15.763085], [4.718481, 2.650206, 13.332148], [4.711073, 2.660859, 16.424137], [7.174503, 1.826675, 18.841861], [1.266491, 5.155188, 15.337887], [0.789171, 2.659181, 16.860969], [2.256095, 3.493475, 15.760854], [7.646889, 4.315055, 13.361712], [7.649441, 4.323206, 16.428515], [2.255707, 3.492922, 18.840763], [3.248527, 1.833108, 15.325924], [2.698137, 12.634843, 16.857522], [4.236683, 0.170781, 15.758159], [1.769628, 1.009025, 13.326931], [1.778038, 1.000326, 16.414568], [4.233573, 0.171123, 18.840081], [0.306762, 0.168663, 15.324319], [7.614891, 10.970817, 16.859623], [1.22884, 11.803197, 15.760008], [6.614267, 12.621159, 13.33598], [6.623439, 12.631933, 16.420827], [1.233068, 11.799544, 18.838274]]}}, "notes_on_the_results": {"warnings": ["Whatever its alignment is said to be, the junction has next to no gap, by HSE06's or r²SCAN's edges or at the k-points of the strained stack. Electrons can then cross between the sheets, which the stack's coarse k-mesh counts badly, so the dipole, the barriers and the type of alignment are unreliable."]}, "run_times": ["r²SCAN+rVV10 relaxation of a free sheet in VASP, on 8×8 k-points (4 atoms): 1,563 s on 16 vCPUs (AMD EPYC).", "r²SCAN and HSE06 bands of a free sheet in VASP, on 12×12 k-points (4 atoms): 526 s on 16 vCPUs (AMD EPYC).", "r²SCAN bands of a free sheet with spin–orbit coupling in VASP, on 36×36 k-points (4 atoms): 2,094 s on 16 vCPUs (AMD EPYC).", "r²SCAN+rVV10 relaxation of a free sheet in VASP, on 10×8 k-points (6 atoms): 735 s on 16 vCPUs (AMD EPYC).", "r²SCAN and HSE06 bands of a free sheet in VASP, on 14×12 k-points (6 atoms): 1,091 s on 16 vCPUs (Intel Xeon).", "r²SCAN bands of a free sheet with spin–orbit coupling in VASP, on 28×24 k-points (6 atoms): 1,035 s on 16 vCPUs (AMD EPYC).", "r²SCAN+rVV10 search for the stack's spacing in VASP, on 3×2 k-points (72 atoms): 2,087 s on 60 vCPUs (AMD EPYC).", "r²SCAN+rVV10 relaxation of the stack in VASP, on 3×2 k-points, 2 runs (72 atoms): 1,308 to 1,947 s each on 60 vCPUs (AMD EPYC).", "r²SCAN+rVV10 energy and dipole of the stack in VASP, on 3×2 k-points (72 atoms): 692 s on 60 vCPUs (AMD EPYC).", "r²SCAN+rVV10 energy and dipole of the stack's lower sheet in VASP, on 3×2 k-points (24 atoms): 252 s on 60 vCPUs (AMD EPYC).", "r²SCAN+rVV10 energy and dipole of the stack's upper sheet in VASP, on 3×2 k-points (48 atoms): 379 s on 60 vCPUs (Intel Xeon)."]}